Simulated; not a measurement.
{"formula": "ZnMnSnO4", "space_group": "Imma", "property": "altermagnetism and spin splitting", "method": {"name": "r²SCAN+U (U = 1.7 eV on Mn)", "program": "dft", "known_error": "Its classing of a given order agreed with a second analysis for all 137 antiferromagnets in our tests, so it is as sure as the calculated order and structure."}, "notes": ["The values leave out spin–orbit coupling.", "The remaining notes are on the crystal's structure and ground state.", "In our tests on oxides of divalent Mn or Ni, the gap in r²SCAN with a U was mostly too narrow, by up to 1.8 eV.", "r²SCAN+U can choose the wrong magnetic order, or give one to a crystal that really has none."], "caution": "The crystal's structure or ground state is in some doubt; see the notes after the results.", "values": {"is_altermagnet": false, "largest_spin_moment_within_a_sphere_μB": 4.22, "best_other_order_less_best_altermagnet_meV_per_magnetic_atom": -3.8}, "structure": {"cell": {"a": 6.055, "b": 6.308, "c": 8.841}, "sites": [["Zn", "4e", 0, 0.25, 0.6431], ["Mn", "4c", 0.25, 0.25, 0.25], ["Sn", "4a", 0, 0, 0], ["O", "8h", 0, 0.0086, 0.2305], ["O", "8i", 0.2322, 0.25, 0.9992]], "relaxed_in": "r²SCAN+U (U = 1.7 eV on Mn)", "starting_structure": "a calculated one from the Alexandria database"}, "ground_state": {"method": "r²SCAN+U", "program": "dft", "energy_above_hull_meV_per_atom": 26, "magnetic_order": "antiferromagnetic"}, "notes_on_the_results": {"notes": ["In the calculated order, spins are opposed in all of the Mn–Mn pairs at 3.03 Å. The real crystal's pattern can be another.", "It isn't an altermagnet, since a translation takes one spin's atoms to the other's, which makes the two spins' bands the same at every k-point. Of the orders that were searched, the best altermagnet lies 3.8 meV per Mn higher. That compares the best order of each sort on the structure and k-points of the search's rougher runs, and so leaves out what each gains by relaxing.", "The remaining notes are on the crystal's structure and ground state.", "The crystal lies 26 meV per atom above another structure of this formula, one from OQMD in space group P4_122."]}}